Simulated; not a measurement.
{"series": "Ions by the loss of Cl from SnCl2L (L neutral), in the gas", "what_changes": "the ligand L", "about": "These values are gathered from the members' own records, and the series may have further members that aren't given here. A pair of members is compared in the methods that have both. The methods disagree on it if two put it in opposite orders, each by more than any stated margin, and it's otherwise too close to tell if one is within that margin. Signs are counted likewise. A percentage is null where the mean size is within the margin. Agreement between methods doesn't show that they're right.", "quantities": [{"quantity": "the threshold at 0 K of dissociative attachment, with the electron on what is lost, in eV"}, {"quantity": "the threshold at 0 K of dissociative ionisation, in eV", "methods_and_checks": ["A threshold is the least energy that an electron has to bring for the parts at rest, with no barrier or resonance calculated, and a negative one means that the step gives out energy. Single points in PySCF, in a triple-zeta basis with diffuse functions (quadruple zeta for CCSD(T)), on ωB97X-D3(BJ) structures, with a shared spin–orbit shift and, unless the value is vertical, zero-point energy. A member may never have been made. Each ion has the lowest form that any start reached. Other isomers weren't searched for, and may lie lower. The check that follows covers only the members that are marked as within it. On 16 measured thresholds of dissociative ionisation (of halomethanes, three hydrides and three carbonyls), ωB97M-V is off by a mean of 0.25 eV (2.1%), which passes the limit of 3% that was set beforehand, as do its trends."], "members": [{"member": "e⁻ + SnCl2(C2H4) → SnCl(C2H4)⁺ + Cl + 2 e⁻ (L = C2H4, ethylene)", "ωB97M-V": 10.51, "PBE0-D3(BJ)": 10.49, "r²SCAN-D4": 10.58, "B2GP-PLYP-D3(BJ)": 10.45, "CCSD(T)": 10.51}, {"member": "e⁻ + SnCl2(CO) → SnCl(CO)⁺ + Cl + 2 e⁻ (L = CO, carbonyl)", "ωB97M-V": 10.79, "PBE0-D3(BJ)": 10.78, "r²SCAN-D4": 10.87, "B2GP-PLYP-D3(BJ)": 10.72, "CCSD(T)": 10.76}, {"member": "e⁻ + SnCl2(PMe3) → SnCl(PMe3)⁺ + Cl + 2 e⁻ (L = PMe3, trimethylphosphine)", "ωB97M-V": 9.96, "PBE0-D3(BJ)": 9.89, "r²SCAN-D4": 9.99, "B2GP-PLYP-D3(BJ)": 9.87, "CCSD(T)": 9.94}, {"member": "e⁻ + SnCl2(AsH3) → SnCl(AsH3)⁺ + Cl + 2 e⁻ (L = AsH3, arsine)", "ωB97M-V": 10.4, "PBE0-D3(BJ)": 10.37, "r²SCAN-D4": 10.47, "B2GP-PLYP-D3(BJ)": 10.32, "CCSD(T)": 10.37}, {"member": "e⁻ + SnCl2(NH3) → SnCl(NH3)⁺ + Cl + 2 e⁻ (L = NH3, ammine)", "ωB97M-V": 10.32, "PBE0-D3(BJ)": 10.3, "r²SCAN-D4": 10.4, "B2GP-PLYP-D3(BJ)": 10.25, "CCSD(T)": 10.31}, {"member": "e⁻ + SnCl2(NHMe2) → SnCl(NHMe2)⁺ + Cl + 2 e⁻ (L = NHMe2, dimethylamine)", "ωB97M-V": 10.17, "PBE0-D3(BJ)": 10.14, "r²SCAN-D4": 10.24, "B2GP-PLYP-D3(BJ)": 10.08, "CCSD(T)": 10.15}, {"member": "e⁻ + SnCl2(NMe3) → SnCl(NMe3)⁺ + Cl + 2 e⁻ (L = NMe3, trimethylamine)", "ωB97M-V": 10.1, "PBE0-D3(BJ)": 10.06, "r²SCAN-D4": 10.16, "B2GP-PLYP-D3(BJ)": 10.0, "CCSD(T)": 10.07}, {"member": "e⁻ + SnCl2(py) → SnCl(py)⁺ + Cl + 2 e⁻ (L = py, pyridine)", "ωB97M-V": 9.85, "PBE0-D3(BJ)": 9.8, "r²SCAN-D4": 9.91, "B2GP-PLYP-D3(BJ)": 9.76}, {"member": "e⁻ + SnCl2(NCMe) → SnCl(NCMe)⁺ + Cl + 2 e⁻ (L = NCMe, acetonitrile)", "ωB97M-V": 9.98, "PBE0-D3(BJ)": 9.94, "r²SCAN-D4": 10.03, "B2GP-PLYP-D3(BJ)": 9.9, "CCSD(T)": 9.96}, {"member": "e⁻ + SnCl2(OH2) → SnCl(OH2)⁺ + Cl + 2 e⁻ (L = OH2, aqua)", "ωB97M-V": 10.46, "PBE0-D3(BJ)": 10.47, "r²SCAN-D4": 10.57, "B2GP-PLYP-D3(BJ)": 10.39, "CCSD(T)": 10.44}, {"member": "e⁻ + SnCl2(OMe2) → SnCl(OMe2)⁺ + Cl + 2 e⁻ (L = OMe2, dimethyl ether)", "ωB97M-V": 10.17, "PBE0-D3(BJ)": 10.15, "r²SCAN-D4": 10.25, "B2GP-PLYP-D3(BJ)": 10.08, "CCSD(T)": 10.15}, {"member": "e⁻ + SnCl2(thf) → SnCl(thf)⁺ + Cl + 2 e⁻ (L = thf, tetrahydrofuran)", "ωB97M-V": 10.03, "PBE0-D3(BJ)": 9.99, "r²SCAN-D4": 10.08, "B2GP-PLYP-D3(BJ)": 9.93}, {"member": "e⁻ + SnCl2(SMe2) → SnCl(SMe2)⁺ + Cl + 2 e⁻ (L = SMe2, dimethyl sulfide)", "ωB97M-V": 10.23, "PBE0-D3(BJ)": 10.18, "r²SCAN-D4": 10.27, "B2GP-PLYP-D3(BJ)": 10.15, "CCSD(T)": 10.21}], "agreement": {"margin": 0.05, "all methods": {"on_each_member's_sign": {"agree": 13, "disagree": 0}, "on_each_pair's_order": {"agree": 72, "disagree": 0, "too_close_to_tell": 6}}, "PBE0-D3(BJ) against ωB97M-V": {"on_each_member's_sign": {"agree": 13, "disagree": 0}, "on_each_pair's_order": {"agree": 72, "disagree": 0, "too_close_to_tell": 6}, "mean_difference": -0.0315, "mean_absolute_difference_as_percent_of_the_mean_size": 0.3, "mean_absolute_difference_in_changes_between_members_as_percent_of_their_mean_size": 7.6}, "r²SCAN-D4 against ωB97M-V": {"on_each_member's_sign": {"agree": 13, "disagree": 0}, "on_each_pair's_order": {"agree": 72, "disagree": 0, "too_close_to_tell": 6}, "mean_difference": 0.0654, "mean_absolute_difference_as_percent_of_the_mean_size": 0.6, "mean_absolute_difference_in_changes_between_members_as_percent_of_their_mean_size": 7.7}, "B2GP-PLYP-D3(BJ) against ωB97M-V": {"on_each_member's_sign": {"agree": 13, "disagree": 0}, "on_each_pair's_order": {"agree": 74, "disagree": 0, "too_close_to_tell": 4}, "mean_difference": -0.0823, "mean_absolute_difference_as_percent_of_the_mean_size": 0.8, "mean_absolute_difference_in_changes_between_members_as_percent_of_their_mean_size": 4.7}, "CCSD(T) against ωB97M-V": {"on_each_member's_sign": {"agree": 11, "disagree": 0}, "on_each_pair's_order": {"agree": 52, "disagree": 0, "too_close_to_tell": 3}, "mean_difference": -0.02, "mean_absolute_difference_as_percent_of_the_mean_size": 0.2, "mean_absolute_difference_in_changes_between_members_as_percent_of_their_mean_size": 3.3}}}, {"quantity": "the threshold at 0 K of dissociative attachment, with the electron on what remains, in eV"}]}